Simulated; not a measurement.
{"material": "amorphous Si₇₇B₂₃ oxide", "family": "silicate glasses and oxynitrides", "design": {"base": "Si", "second": "B", "second_percent": 23, "third": null, "third_percent": 0, "fourth": null, "fourth_percent": 0, "nitrogen": 0}, "nominal_atomic_percent": {"B": 7.97, "O": 65.34, "Si": 26.69}, "method": "One cell of this glass, which learned potentials quenched from the melt and DFT then relaxed. One cell's values scatter about the glass's. Springs kept the hot anions from pairing. So fast a quench leaves more disorder than a real glass has, and the composition may really crystallise or unmix. VASP then calculated the cells in r²SCAN+rVV10 at one k-point, without spin. A cell counts as relaxed if no force is over 0.15 eV/Å. A learned potential proposes how the ions follow a strain or a field, and directions in which it slides are pinned. That can leave one cell's modulus a fifth too high. The moduli are Voigt's averages, an upper bound. Neighbours are counted within 1.32 times the cation's usual distance to its three nearest anions, and their means are over the cations. The mean bond length averages each kind of bond's median. The formation energy is from the elements' crystals and molecules, whose runs had their own cutoff and k-meshes, with no correction. The electrons' responses are plain r²SCAN's. The spectrum is of independent electrons on a finer mesh, with the empty bands raised by HSE06's shift. Tauc's line is fitted where α is 30,000 to 200,000 per cm, and no gap is given where it ends well below the cells' lowest transitions. The index is at 633 nm, from ε∞ in a finite field, with that spectrum's dispersion.", "check_against_measurements": {"summary": "Against measurements on dense films and bulk glasses of oxides and oxynitrides, this method's mean error, and its root-mean-square error in a change, were: density 1% low and 5% (45 cases); Young's modulus 18% low and 21% (29 cases); index 1% high and 3% (34 cases); dielectric constant κ 3% low and 37% (76 cases); Tauc gap 13% low and 23% (31 cases, and 1 with no value). Over amorphous materials of all sorts, they were 1% high and 2% for 50 bond lengths, and 1% high and 13% for 53 coordination numbers. No formation energy or thermal conductivity was compared.", "properties": {"density": {"bar": "met", "least_change_taken_as_resolved": "12%"}, "Young's modulus": {"bar": "missed, with an error in a change of 21% (23% among films), against a bar of 11% and 64% for predicting no change", "least_change_taken_as_resolved": "26%"}, "refractive index": {"bar": "missed, with an error in a change of 4.1% among films, against a bar of 3.5% and 19% for predicting no change", "least_change_taken_as_resolved": "7%"}, "dielectric constant κ": {"bar": "missed, with an error in a change of 37% (45% among films), against a bar of 15% and 90% for predicting no change", "least_change_taken_as_resolved": "45%"}, "Tauc gap": {"bar": "missed, with an error in a change of 23%, against a bar of 9% and 39% for predicting no change", "least_change_taken_as_resolved": "26%"}, "mean bond length": {"bar": "missed, with an error in a change of 2.7% among films, against a bar of 2% and 22% for predicting no change", "least_change_taken_as_resolved": "4%"}, "mean coordination number": {"bar": "missed, with an error in a change of 13% (15% among films), against a bar of 10% and 69% for predicting no change", "least_change_taken_as_resolved": "17%"}}}, "caution": "Some of these results are doubtful; see the notes after them.", "atoms_in_the_cell": {"B": 8, "O": 64, "Si": 26}, "density_g_per_cm3": 2.079, "youngs_modulus_gpa": 50.037, "mean_coordination": 3.765, "mean_bond_length_angstrom": 1.576, "formation_energy_ev_per_atom": -2.853, "bulk_modulus_gpa": 24.708, "shear_modulus_gpa": 21.522, "failures": [], "structure_from_the_learned_potential": {"cubic_cell_side_angstrom": 11.398, "positions_angstrom": {"B": [[10.675, 3.994, 5.744], [5.284, 1.24, 1.704], [3.61, 3.808, 6.697], [9.894, 10.715, 9.156], [0.103, 9.108, 2.076], [6.7, 9.433, 5.52], [1.637, 0.924, 3.256], [4.073, 1.485, 6.023]], "O": [[7.748, 2.534, 10.428], [10.562, 9.883, 10.004], [9.745, 7.567, 4.106], [7.156, 6.394, 7.237], [0.416, 0.459, 11.121], [5.153, 0.831, 5.538], [4.703, 6.088, 1.293], [0.591, 7.591, 5.353], [0.002, 3.794, 6.901], [10.234, 10.766, 5.38], [7.362, 8.251, 5.332], [3.373, 3.984, 1.608], [9.978, 10.418, 7.837], [3.489, 9.754, 7.565], [5.828, 3.843, 0.474], [9.505, 7.028, 6.495], [5.701, 0.967, 2.979], [11.224, 1.183, 7.092], [0.697, 0.689, 4.204], [9.254, 0.448, 9.636], [9.499, 10.664, 0.824], [3.975, 1.506, 1.368], [4.866, 5.715, 4.01], [3.455, 3.568, 8.038], [5.214, 2.573, 9.748], [5.573, 4.961, 8.609], [7.727, 9.249, 10.816], [7.959, 5.673, 4.791], [6.878, 5.358, 2.462], [1.115, 10.377, 6.723], [3.454, 5.064, 6.212], [5.924, 7.813, 2.78], [9.669, 1.027, 3.403], [0.545, 9.606, 0.886], [7.566, 1.593, 4.799], [3.991, 2.836, 5.833], [10.96, 9.982, 3.013], [6.802, 10.452, 4.593], [3.788, 4.7, 10.492], [0.739, 2.415, 9.191], [4.844, 7.463, 7.801], [10.764, 5.201, 5.094], [5.93, 9.626, 6.626], [8.478, 3.468, 3.217], [11.309, 7.741, 2.129], [1.863, 2.189, 2.83], [6.99, 10.04, 1.79], [4.393, 9.845, 2.563], [6.498, 7.152, 9.776], [10.319, 2.504, 11.032], [9.615, 2.771, 8.532], [6.18, 1.275, 0.657], [9.416, 5.748, 2.409], [5.341, 8.693, 0.318], [1.689, 2.596, 0.24], [8.811, 8.213, 1.614], [3.307, 7.533, 5.322], [3.049, 0.826, 6.638], [2.189, 5.98, 3.93], [9.89, 2.948, 5.296], [5.569, 9.536, 9.217], [3.184, 10.269, 4.973], [2.307, 11.271, 2.699], [2.058, 8.689, 3.292]], "Si": [[2.693, 10.64, 6.48], [9.187, 2.057, 9.929], [10.945, 10.54, 0.035], [6.017, 6.484, 8.365], [1.912, 7.527, 4.43], [6.251, 2.525, 11.015], [4.425, 4.67, 0.59], [11.114, 2.552, 7.916], [7.965, 6.865, 5.933], [2.72, 2.526, 1.494], [0.466, 2.034, 10.757], [8.916, 2.256, 4.186], [10.567, 6.818, 5.294], [10.703, 11.283, 3.933], [9.796, 7.31, 2.517], [4.48, 3.94, 9.222], [5.575, 6.252, 2.651], [6.275, 8.653, 10.38], [3.549, 5.954, 4.886], [5.647, 9.113, 1.862], [4.938, 9.089, 7.779], [6.321, 0.613, 4.446], [8.218, 5.057, 3.284], [3.025, 10.008, 3.394], [11.021, 11.023, 6.766], [8.287, 9.584, 0.913]]}}, "structure_relaxed_by_dft": {"cubic_cell_side_angstrom": 11.371, "positions_angstrom": {"B": [[10.664, 3.975, 5.715], [5.269, 1.247, 1.715], [3.588, 3.803, 6.674], [9.863, 10.686, 9.148], [0.136, 9.07, 2.082], [6.681, 9.396, 5.503], [1.618, 0.941, 3.261], [4.049, 1.473, 6.012]], "O": [[7.721, 2.539, 10.392], [10.553, 9.854, 9.985], [9.718, 7.547, 4.083], [7.134, 6.366, 7.218], [0.43, 0.464, 11.103], [5.138, 0.82, 5.547], [4.692, 6.103, 1.282], [0.594, 7.583, 5.315], [0.018, 3.775, 6.873], [10.182, 10.738, 5.366], [7.343, 8.215, 5.308], [3.37, 4.001, 1.635], [9.931, 10.393, 7.824], [3.471, 9.72, 7.546], [5.805, 3.845, 0.469], [9.487, 7.012, 6.476], [5.681, 0.975, 2.991], [11.211, 1.167, 7.079], [0.675, 0.69, 4.203], [9.225, 0.442, 9.637], [9.504, 10.64, 0.836], [3.963, 1.524, 1.38], [4.87, 5.696, 3.994], [3.434, 3.563, 8.016], [5.176, 2.556, 9.733], [5.559, 4.94, 8.606], [7.72, 9.251, 10.785], [7.944, 5.641, 4.775], [6.878, 5.373, 2.427], [1.09, 10.323, 6.694], [3.443, 5.062, 6.189], [5.909, 7.817, 2.796], [9.633, 1.009, 3.372], [0.573, 9.579, 0.895], [7.554, 1.577, 4.811], [3.955, 2.824, 5.809], [10.952, 9.937, 3.019], [6.774, 10.415, 4.575], [3.756, 4.691, 10.472], [0.748, 2.412, 9.174], [4.824, 7.435, 7.796], [10.749, 5.189, 5.072], [5.917, 9.587, 6.615], [8.43, 3.442, 3.2], [11.301, 7.699, 2.123], [1.855, 2.212, 2.852], [6.999, 10.031, 1.802], [4.388, 9.851, 2.551], [6.492, 7.139, 9.762], [10.295, 2.503, 11.013], [9.599, 2.756, 8.506], [6.168, 1.277, 0.665], [9.414, 5.712, 2.397], [5.344, 8.687, 0.329], [1.685, 2.605, 0.26], [8.8, 8.183, 1.593], [3.312, 7.527, 5.276], [3.02, 0.815, 6.628], [2.186, 5.962, 3.895], [9.877, 2.934, 5.262], [5.553, 9.522, 9.198], [3.16, 10.245, 4.954], [2.288, 11.265, 2.692], [2.052, 8.676, 3.248]], "Si": [[2.667, 10.602, 6.464], [9.162, 2.055, 9.909], [10.947, 10.512, 0.041], [6.004, 6.461, 8.355], [1.912, 7.513, 4.389], [6.229, 2.522, 10.988], [4.404, 4.679, 0.593], [11.1, 2.54, 7.896], [7.946, 6.837, 5.915], [2.712, 2.545, 1.513], [0.472, 2.039, 10.741], [8.891, 2.237, 4.168], [10.546, 6.801, 5.272], [10.664, 11.242, 3.919], [9.783, 7.278, 2.495], [4.451, 3.928, 9.206], [5.57, 6.255, 2.638], [6.269, 8.645, 10.358], [3.544, 5.939, 4.857], [5.65, 9.114, 1.87], [4.921, 9.063, 7.765], [6.302, 0.606, 4.451], [8.202, 5.035, 3.262], [3.014, 10.0, 3.372], [10.975, 10.985, 6.75], [8.285, 9.569, 0.912]]}}, "notes_on_the_results": {"known_limit": "Over the 6 cells of amorphous Si₇₇B₂₃ oxide, 3 of the 48 B atoms have only two neighbours. The learned potential's fast quench often leaves such atoms, so boron's coordination here, and the properties that depend on it, needn't be a real glass's."}, "run_times": ["melt and quench on the learned potential PET-MAD-S 1.6 (with VASP's single points, to correct its pressure), 5 runs (101 atoms): 4,156 to 7,493 s each on 4 vCPUs (AMD EPYC, Intel Xeon).", "r²SCAN+rVV10 relaxation in VASP, 6 runs (98 to 101 atoms): 208 to 460 s each on 16 vCPUs (AMD EPYC, Intel Xeon).", "r²SCAN response to a field in VASP, 4 runs (101 atoms): 721 to 2,018 s each on 16 vCPUs (AMD EPYC, Intel Xeon).", "r²SCAN response to a field in VASP (again, by damped steps, as the Born charges had missed their sum rule), 3 runs (101 atoms): 1,716 to 2,259 s each on 16 vCPUs (AMD EPYC).", "r²SCAN+rVV10 force constants in VASP, 4 runs (101 atoms): 496 to 609 s each on 16 vCPUs (AMD EPYC).", "r²SCAN+rVV10 elastic constants in VASP, 6 runs (98 to 101 atoms): 674 to 1,132 s each on 16 vCPUs (AMD EPYC, Intel Xeon).", "HSE06 levels in VASP, 4 runs (101 atoms): 117 to 190 s each on 16 vCPUs (AMD EPYC, Intel Xeon).", "r²SCAN optical spectrum in VASP, 4 runs (101 atoms): 394 to 609 s each on 16 vCPUs (AMD EPYC).", "melt and quench on the learned potential PET-MAD-S 1.6 (98 atoms): 6,412 s on 4 vCPUs (AMD EPYC)."]}